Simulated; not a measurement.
{"formula": "Co2PdTe3", "space_group": "P2_1/m", "property": "orbital make-up of the electronic states", "method": {"name": "r²SCAN+rVV10, with Löwdin's projections of the states", "program": "our DFT code", "known_error": "In our tests on 61 crystals, our DFT code and VASP agreed within 0.05 eV on a centre and 1 point on a share nine times in ten, but another choice of orbitals often changes a share by 10 to 60% of itself, and typically moves a centre by 0.1 eV, or by 0.3 for an early metal's d and 0.7 for a metal's p."}, "notes": ["Our DFT code projects the states on free atoms' orbitals, made orthogonal by Löwdin's method, and our own script averages over energy, so counts and shares are approximate.", "A shell's centre is the mean energy of the middle 80% of its filled states, over all its element's atoms, and its marks are the means around their 10% and 90% points. Its count includes its share of the bonds, so a formally empty shell has one too.", "Energies are from the Fermi level, and states are counted down to −12 eV, or −17 for Te 5s and Te 5p. A shell may have gaps between its marks, so its centre is a mean and needn't be a level. Weight in a distant band can pull a mark far out, and the centre too.", "Densities of states are of both spins, and are converged to about 5%, except beside narrow peaks and in dips. Those at the Fermi level are averaged over about 0.1 eV, so beside a steep edge they take in its tail.", "The rest of the states lies in shells that aren't named, such as most elements' outer s, or in no orbital, as between the atoms. Most metals' empty p shells aren't projected on, so their neighbours' counts and shares take in part of that weight.", "These states are calculated without spin–orbit coupling, which would split Te 5p.", "The remaining notes are on the crystal's structure and ground state.", "r²SCAN+rVV10 can give a metal moments that are too large, or that the real one lacks, and can choose the wrong order.", "r²SCAN puts the magnetic metals Cr, Fe and Co too low in energy beside many of their compounds, so this crystal's energy above the hull may be too high."], "structure": {"cell": {"a": 7.46, "b": 3.753, "c": 9.92, "beta": 104.09}, "sites": [["Co", "2e", 0.0387, 0.25, 0.4291], ["Co", "2e", 0.5903, 0.25, 0.0888], ["Pd", "2e", 0.2287, 0.25, 0.6988], ["Te", "2e", 0.5914, 0.25, 0.836], ["Te", "2e", 0.7199, 0.25, 0.4976], ["Te", "2e", 0.9399, 0.25, 0.1684]], "relaxed_in": "r²SCAN+rVV10", "starting_structure": "a calculated one from the Alexandria database"}, "values": {"filled_shells": {"Co 3d": {"electrons_per_atom": 7.8, "centre_eV": -2.46, "lower_mark_eV": -4.5, "upper_mark_eV": -0.6}, "Pd 4d": {"electrons_per_atom": 9.3, "centre_eV": -3.44, "lower_mark_eV": -5.2, "upper_mark_eV": -1.6}, "Te 5s": {"electrons_per_atom": 1.9, "centre_eV": -11.72, "lower_mark_eV": -12.6, "upper_mark_eV": -6.8}, "Te 5p": {"electrons_per_atom": 4.3, "centre_eV": -3.46, "lower_mark_eV": -5.7, "upper_mark_eV": -0.8}}, "states_at_the_fermi_level_per_eV_per_atom": 0.52, "mean_states_per_eV_per_atom_in_ranges_from_the_fermi_level": {"−1.5 to 0 eV": 0.85, "−0.3 to 0 eV": 0.72, "0 to 0.3 eV": 0.44, "0 to 1.5 eV": 0.73}, "shares_at_the_fermi_level_percent": {"Co 3d": 44, "Te 5p": 40, "Pd 4d": 9, "Te 5s": 1, "the rest": 6}, "states_at_the_fermi_level_per_eV_per_atom_of_its_element": {"Co 3d": 0.69, "Pd 4d": 0.27, "Te 5s": 0.009, "Te 5p": 0.42}}, "ground_state": {"method": "r²SCAN+rVV10", "program": "our DFT code", "energy_above_hull_meV_per_atom": 133, "magnetic_order": "ferrimagnetic"}, "notes_on_the_results": {"notes": ["Within 1.5 eV of the Fermi level the density of states, per eV and atom and averaged over about 0.1 eV, is highest (1.00) at −0.60 eV. Within 1.5 eV of the Fermi level it is lowest (0.42) at +0.15 eV."]}, "run_times": {"this_property": ["Our DFT code, r²SCAN+rVV10 single point with density of states (12 atoms, 200 k-points, 1,134-point k-mesh for the density of states, spin-polarised): 3.0 min on 16 vCPUs (Intel Xeon)."]}}